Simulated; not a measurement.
{"material": "amorphous SiO₂/largely crystalline HfO₂ with an oxide layer of 50% Mg and 50% U", "family": "dipole layers between amorphous silica and largely crystalline hafnia", "design": {"dopant": "U", "codopant": "Mg", "share": 50}, "added_cations_1e14_per_cm2": {"Mg": 3.63, "U": 3.63}, "method": "Learned potentials made this structure. NEP89 quenched the two films, and PET-MAD relaxed them, and then, with every mass set to 25 u, melted the middle of the stack at 5000 K, held it at 3200 K for 4.5 ps, cooled it to 1400 K in 9 ps and then to 100 K, and relaxed it. r²SCAN at 500 eV (PAW, Γ point, dipole correction) then relaxed it for up to 12 steps, towards 0.12 eV/Å. Atoms tagged 0 stayed where the potentials put them, and those tagged 2 moved as one body. The undoped stacks' and crystalline oxides' values were calculated beforehand in the DFT code, with the same PAW files. A threshold shift is the vacuum step of a blank, which is the same stack with a layer of HfO₂, less this stack's.", "check_against_measurements": "This method missed its check: for six elements, differences between mean shifts were 0.32 V off, where 0.25 was allowed and predicting no change gives 0.44. That supports a large change's direction, and not its size. The other quantities are unchecked. No measured shift was compared for U.", "limits": "There is no silicon channel, gate metal or fixed charge, and the layer was put at the interface by hand. The potentials have no explicit long-range electrostatics. PET-MAD's energies favour large dipoles more than r²SCAN's do, so it probably exaggerates differences between layers. The slab's free faces can set its gap. The melt's height is fixed by an assumed volume for each oxide, which the added thickness mostly repeats.", "note": "This is one small glass. Its step scatters from glass to glass by 0.6 to 1.2 V, depending on the layer, so only the mean of many is a prediction. A state's shares are as the DFT code divides it among the atoms, and another division would give other shares.", "zero_of_the_shifts": "The blank only adds HfO₂ to HfO₂, which should shift nothing, yet its vacuum step lies 0.26 ± 0.05 V from that of the stack with no layer, for an unknown cause. So the zero of these shifts is unsure by about that much, and those from the blank were mostly more negative than the measured ones.", "threshold_shift_of_all_cells_V": {"mean": -0.366, "standard_error": 0.068, "cells": 126, "mean_from_the_stack_with_no_layer": -0.092}, "r2SCAN": {"vacuum_step_hafnia_less_silica_eV": -0.334, "slab_gap_eV": 1.218, "highest_filled_state_shares": {"O": 0.94, "Si": 0.0, "Hf": 0.05, "Mg": 0.0, "U": 0.01}, "lowest_empty_state_shares": {"O": 0.07, "Si": 0.0, "Hf": 0.0, "Mg": 0.0, "U": 0.93}, "threshold_shift_V": -0.682, "largest_force_left_eV_per_angstrom": 0.119, "dopants": {"Mg": {"effective_coordination_number": 4.36, "oxygen_bond_angstrom": 2.022, "share_of_its_oxygens_on_Si": 0.29, "share_of_its_oxygens_on_Hf": 0.65}, "U": {"effective_coordination_number": 4.33, "oxygen_bond_angstrom": 2.011, "share_of_its_oxygens_on_Si": 0.11, "share_of_its_oxygens_on_Hf": 0.63}}, "Si_O_Si_bridges": 44, "oxygens_on_one_Si": 8, "O_O_bonds": 0}, "structure_from_the_learned_potentials": {"cell_angstrom": [10.5, 10.5, 29.0], "elements": "O Si O O O Si Si Si Si O O Si O O O O Si O O O O O O Si O Si O O O O O Si O O O O Si O O Si O O Si O Si Si O O O Si Si Si Si O Si Si O Si O O O Si Si O O O O O O O O O O Hf O O O Hf Hf Hf O O O Hf O O O O Hf Hf Hf Hf O Hf Hf O O O O O Hf Hf O O O Hf Hf Hf O O O O O O O Hf O O O O O O O Hf O O Hf Hf Hf O O Hf O O O O Hf O O O O O O Hf Mg O O Mg O U O O O O U O O Mg O O U O Mg O O O O U", "tags": "100111011111110000011000110101110111101010111000010100011101000001110001222211122121211111112122112221212221222211121112211212122111221122112212111111111111111111111111", "positions_angstrom": [[4.542, 0.514, 11.563], [4.524, 10.298, 5.766], [1.972, 4.996, 6.312], [3.034, 10.386, 9.636], [4.546, 3.833, 10.578], [4.48, 4.189, 12.177], [3.104, 3.962, 6.882], [0.8, 2.697, 11.053], [5.386, 9.618, 11.279], [4.214, 5.824, 12.188], [8.35, 5.076, 13.371], [2.089, 9.826, 13.644], [5.432, 1.456, 19.626], [9.582, 9.855, 12.018], [4.598, 0.019, 7.404], [3.506, 0.895, 5.102], [0.924, 6.164, 6.777], [7.426, 4.479, 6.159], [9.435, 8.549, 8.476], [1.249, 5.242, 13.599], [6.608, 9.649, 12.303], [1.912, 10.171, 6.707], [0.801, 6.593, 8.346], [9.848, 1.529, 6.11], [6.701, 6.258, 11.562], [7.334, 4.847, 12.199], [3.828, 8.836, 5.542], [1.104, 8.596, 13.218], [4.62, 3.964, 6.215], [10.289, 1.511, 10.703], [4.891, 6.245, 9.633], [10.288, 7.427, 9.326], [3.237, 8.404, 8.06], [1.733, 0.153, 14.991], [4.67, 8.14, 11.622], [6.019, 3.932, 12.678], [2.974, 0.74, 11.01], [7.57, 10.186, 7.359], [0.218, 4.002, 10.247], [2.565, 8.672, 6.586], [2.107, 0.189, 12.253], [9.697, 3.078, 6.516], [10.431, 8.488, 12.095], [9.433, 7.408, 12.745], [5.196, 6.661, 11.157], [2.15, 1.126, 5.985], [9.974, 0.565, 7.423], [9.91, 5.659, 6.393], [6.497, 2.114, 6.746], [4.718, 4.673, 9.192], [7.138, 0.727, 6.175], [9.037, 0.619, 11.165], [8.919, 4.444, 6.865], [8.658, 4.427, 8.483], [4.135, 9.626, 8.688], [9.256, 4.695, 9.949], [5.447, 9.413, 9.646], [1.788, 3.721, 13.694], [6.092, 4.233, 8.361], [3.505, 9.185, 14.071], [2.488, 2.455, 6.881], [8.942, 10.105, 8.241], [6.124, 3.7, 6.818], [1.508, 7.546, 6.103], [8.492, 1.073, 5.33], [9.352, 6.312, 10.027], [8.474, 0.129, 9.717], [2.308, 2.177, 10.618], [3.309, 4.565, 8.347], [6.03, 0.002, 5.23], [0.724, 1.404, 5.253], [8.121, 4.15, 10.961], [3.615, 2.747, 22.08], [5.365, 3.863, 22.361], [0.118, 5.274, 21.879], [5.358, 5.234, 23.83], [1.416, 4.336, 20.071], [9.459, 7.158, 17.133], [0.306, 2.336, 19.638], [7.118, 1.28, 23.47], [7.115, 0.024, 21.888], [6.094, 7.269, 14.132], [1.864, 10.484, 23.842], [2.498, 6.599, 16.607], [7.112, 7.998, 22.071], [5.556, 9.178, 20.302], [8.645, 9.113, 20.25], [7.587, 2.856, 18.115], [3.668, 8.436, 19.635], [3.554, 1.348, 19.0], [1.06, 1.62, 16.44], [9.954, 5.962, 14.197], [3.603, 5.274, 21.879], [7.182, 0.56, 19.786], [8.868, 3.862, 22.364], [8.862, 5.237, 23.831], [9.332, 5.223, 17.917], [7.159, 9.91, 18.237], [8.87, 10.485, 23.84], [5.365, 10.485, 23.844], [5.362, 9.115, 22.371], [3.653, 9.96, 16.161], [3.612, 0.023, 21.887], [9.209, 1.041, 19.678], [0.117, 2.747, 22.082], [3.608, 6.525, 23.464], [1.865, 3.865, 22.367], [10.485, 9.554, 19.259], [0.117, 0.025, 21.883], [0.111, 7.999, 22.074], [5.369, 2.427, 23.89], [1.857, 7.678, 23.894], [9.635, 4.169, 15.335], [7.394, 7.244, 17.645], [2.401, 8.49, 16.62], [3.616, 1.278, 23.47], [2.674, 6.752, 18.84], [0.57, 6.41, 16.025], [2.068, 1.707, 20.25], [1.868, 2.427, 23.898], [5.363, 7.675, 23.892], [3.49, 3.374, 18.584], [8.023, 1.401, 12.162], [7.11, 6.528, 23.46], [9.519, 1.401, 16.226], [7.108, 5.273, 21.875], [7.101, 7.93, 19.502], [8.863, 9.115, 22.367], [0.117, 1.276, 23.471], [9.131, 3.828, 20.263], [4.322, 5.599, 17.393], [10.23, 5.59, 19.781], [7.119, 2.748, 22.077], [8.858, 7.677, 23.891], [3.089, 1.258, 16.957], [7.306, 2.334, 15.012], [1.861, 9.115, 22.368], [3.61, 7.998, 22.08], [3.883, 9.856, 18.328], [0.286, 3.037, 17.758], [1.862, 5.235, 23.841], [8.866, 2.428, 23.897], [1.846, 9.073, 20.227], [0.111, 6.529, 23.464], [4.18, 7.434, 13.596], [3.71, 6.357, 15.101], [7.801, 9.969, 14.739], [7.358, 4.632, 19.864], [0.832, 2.916, 12.636], [6.729, 0.952, 13.82], [0.514, 8.148, 10.601], [5.125, 8.329, 16.431], [1.69, 3.052, 15.138], [5.481, 4.141, 20.192], [8.662, 3.399, 16.709], [5.224, 0.491, 14.976], [8.673, 7.19, 15.27], [7.761, 8.232, 13.721], [5.148, 6.822, 19.667], [0.893, 0.581, 18.304], [5.891, 6.599, 16.083], [6.8, 4.944, 16.089], [8.368, 10.301, 16.624], [3.346, 3.526, 13.076], [9.693, 9.141, 17.425], [8.285, 6.402, 20.006], [0.084, 7.393, 18.951], [3.89, 5.093, 19.384]]}, "structure_after_r2SCAN": {"cell_angstrom": [10.5, 10.5, 29.0], "elements": "O Si O O O Si Si Si Si O O Si O O O O Si O O O O O O Si O Si O O O O O Si O O O O Si O O Si O O Si O Si Si O O O Si Si Si Si O Si Si O Si O O O Si Si O O O O O O O O O O Hf O O O Hf Hf Hf O O O Hf O O O O Hf Hf Hf Hf O Hf Hf O O O O O Hf Hf O O O Hf Hf Hf O O O O O O O Hf O O O O O O O Hf O O Hf Hf Hf O O Hf O O O O Hf O O O O O O Hf Mg O O Mg O U O O O O U O O Mg O O U O Mg O O O O U", "tags": "100111011111110000011000110101110111101010111000010100011101000001110001222211122121211111112122112221212221222211121112211212122111221122112212111111111111111111111111", "positions_angstrom": [[4.623, 0.591, 11.486], [4.524, 10.298, 5.766], [1.972, 4.996, 6.312], [3.054, 10.403, 9.628], [4.6, 3.883, 10.564], [4.549, 4.266, 12.151], [3.104, 3.962, 6.882], [0.877, 2.761, 10.969], [5.455, 9.68, 11.217], [4.282, 5.894, 12.151], [8.415, 5.203, 13.295], [2.187, 9.936, 13.591], [5.567, 1.604, 19.508], [9.734, 9.955, 11.977], [4.598, 0.019, 7.404], [3.506, 0.895, 5.102], [0.924, 6.164, 6.777], [7.426, 4.479, 6.159], [9.435, 8.549, 8.476], [1.317, 5.324, 13.456], [6.703, 9.729, 12.207], [1.912, 10.171, 6.707], [0.801, 6.593, 8.346], [9.848, 1.529, 6.11], [6.748, 6.289, 11.458], [7.395, 4.914, 12.146], [3.828, 8.836, 5.542], [1.25, 8.674, 13.134], [4.62, 3.964, 6.215], [10.369, 1.578, 10.592], [4.889, 6.29, 9.58], [10.309, 7.447, 9.319], [3.237, 8.404, 8.06], [1.796, 0.268, 14.915], [4.745, 8.203, 11.572], [6.088, 3.999, 12.652], [3.045, 0.823, 10.959], [7.57, 10.186, 7.359], [0.278, 4.069, 10.183], [2.565, 8.672, 6.586], [2.188, 0.317, 12.216], [9.697, 3.078, 6.516], [10.558, 8.574, 12.033], [9.542, 7.507, 12.663], [5.24, 6.715, 11.094], [2.15, 1.126, 5.985], [9.974, 0.565, 7.423], [9.91, 5.659, 6.393], [6.497, 2.114, 6.746], [4.727, 4.706, 9.172], [7.138, 0.727, 6.175], [9.144, 0.685, 11.115], [8.919, 4.444, 6.865], [8.658, 4.427, 8.483], [4.135, 9.626, 8.688], [9.295, 4.724, 9.926], [5.483, 9.439, 9.592], [1.853, 3.806, 13.601], [6.092, 4.233, 8.361], [3.626, 9.331, 13.989], [2.488, 2.455, 6.881], [8.942, 10.105, 8.241], [6.124, 3.7, 6.818], [1.508, 7.546, 6.103], [8.492, 1.073, 5.33], [9.371, 6.34, 10.024], [8.511, 0.15, 9.714], [2.385, 2.248, 10.524], [3.309, 4.565, 8.347], [6.03, 0.002, 5.23], [0.724, 1.404, 5.253], [8.182, 4.159, 10.948], [3.801, 2.91, 21.921], [5.551, 4.027, 22.202], [0.305, 5.437, 21.72], [5.545, 5.397, 23.671], [1.671, 4.573, 19.884], [9.575, 7.32, 17.006], [0.422, 2.464, 19.535], [7.304, 1.444, 23.312], [7.302, 0.187, 21.73], [6.193, 7.365, 14.049], [2.05, 10.647, 23.684], [2.594, 6.758, 16.507], [7.299, 8.161, 21.913], [5.739, 9.339, 20.147], [8.816, 9.257, 20.088], [7.737, 3.011, 18.068], [3.851, 8.572, 19.52], [3.697, 1.484, 18.904], [1.192, 1.739, 16.359], [10.043, 6.061, 14.108], [3.79, 5.437, 21.72], [7.324, 0.721, 19.635], [9.055, 4.025, 22.205], [9.048, 5.4, 23.672], [9.463, 5.36, 17.767], [7.293, 10.071, 18.092], [9.057, 10.648, 23.682], [5.552, 10.648, 23.685], [5.549, 9.278, 22.212], [3.791, 10.088, 16.094], [3.798, 0.186, 21.728], [9.357, 1.177, 19.531], [0.304, 2.91, 21.923], [3.795, 6.688, 23.306], [2.052, 4.028, 22.209], [10.648, 9.668, 19.114], [0.303, 0.188, 21.724], [0.298, 8.162, 21.916], [5.555, 2.59, 23.731], [2.044, 7.841, 23.735], [9.759, 4.264, 15.22], [7.518, 7.37, 17.522], [2.485, 8.643, 16.494], [3.803, 1.441, 23.312], [2.85, 6.909, 18.69], [0.68, 6.551, 15.888], [2.224, 1.94, 20.128], [2.054, 2.59, 23.739], [5.55, 7.838, 23.734], [3.711, 3.509, 18.434], [8.143, 1.485, 12.112], [7.297, 6.691, 23.301], [9.623, 1.567, 16.161], [7.294, 5.436, 21.716], [7.262, 8.073, 19.385], [9.05, 9.278, 22.208], [0.304, 1.439, 23.312], [9.339, 3.991, 20.106], [4.482, 5.711, 17.254], [10.429, 5.752, 19.634], [7.306, 2.911, 21.918], [9.045, 7.84, 23.732], [3.226, 1.393, 16.849], [7.42, 2.385, 14.906], [2.047, 9.278, 22.209], [3.797, 8.161, 21.922], [4.038, 9.994, 18.213], [0.433, 3.192, 17.656], [2.048, 5.398, 23.682], [9.053, 2.591, 23.738], [2.027, 9.217, 20.074], [0.298, 6.692, 23.305], [4.262, 7.559, 13.529], [3.789, 6.469, 15.003], [7.895, 10.135, 14.599], [7.55, 4.786, 19.699], [0.91, 2.969, 12.554], [6.786, 1.071, 13.698], [0.595, 8.193, 10.537], [5.215, 8.427, 16.352], [1.78, 3.175, 15.057], [5.644, 4.322, 20.034], [8.801, 3.545, 16.634], [5.348, 0.605, 14.917], [8.773, 7.32, 15.157], [7.865, 8.346, 13.621], [5.318, 6.965, 19.52], [1.058, 0.724, 18.208], [6.005, 6.694, 16.0], [6.964, 5.055, 15.983], [8.477, 10.456, 16.509], [3.415, 3.584, 13.022], [9.825, 9.293, 17.282], [8.487, 6.561, 19.85], [0.278, 7.534, 18.774], [4.012, 5.214, 19.274]]}, "run_times": ["melt and quench of 2 cells with the learned potential PET-MAD, 64 runs (168 atoms): 2,465 to 4,937 s each on 4 vCPUs (AMD EPYC, Intel Xeon).", "r²SCAN relaxation, 128 runs (168 atoms): 427 to 2,432 s each on 16 vCPUs (AMD EPYC, Intel Xeon).", "HSE06 single point, 4 runs (168 atoms): 837 to 1,033 s each on 16 vCPUs (AMD EPYC)."]}